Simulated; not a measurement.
{"formula": "IrO3", "space_group": "P6_322", "property": "relaxed structure and formation energy", "method": {"name": "r²SCAN", "program": "our DFT code", "known_error": "On oxides and halides in our tests, it missed measured formation enthalpies by 0.07 eV per atom and volumes by 1% on average. Its competing phases and elements may have used one too. Put on one zero, their energies agreed within 0.13 meV per atom in nine of ten, but about one magnetic run in fifty ended in another state."}, "notes": ["A learned potential took the relaxation's first steps, and DFT finished it. No distortion of lower symmetry was looked for, except any that an order of spins or orbitals brings, so the crystal may be unstable against one.", "The values with spin–orbit coupling rest on a further run, with no atom moved. All the others leave it out. In our tests on six compounds, our DFT code and VASP differed by 0.01 eV per atom on average in the coupling's effect on the formation energy.", "The hull is built from a list of measured and predicted phases of these elements, in the same method. Most of those were relaxed by a learned potential and then loosely by DFT, which in a few left the potential's cell as it was.", "In our tests the cohesive energies of 22 transition metals missed by 0.4 eV per atom on average, and a compound carries its elements' errors in proportion.", "The states at the Fermi level are averaged over about 0.1 eV.", "The formation energy is relative to fcc Ir and O₂ molecules."], "structure": {"cell": {"a": 4.719, "c": 4.338}, "sites": [["Ir", "2c", "1/3", "2/3", 0.25], ["O", "6g", 0.3378, 0, 0]], "relaxed_in": "r²SCAN", "before_relaxation": {"source": "a calculated one from the Alexandria database", "space_group": "P6_322", "cell": {"a": 4.791, "c": 4.386}, "sites": [["Ir", "2c", "1/3", "2/3", 0.25], ["O", "6g", 0.3372, 0, 0]]}}, "values": {"formation_energy_eV_per_atom": -0.613, "energy_above_hull_meV_per_atom": 106, "cohesive_energy_eV_per_atom": 4.52, "band_gap_eV": 0.0, "states_at_fermi_level_per_eV_per_atom": 0.63, "unenhanced_sommerfeld_coefficient_mJ_per_K2_per_mol_of_atoms": 1.48, "density_g_per_cm3": 9.54, "volume_Å3_per_atom": 10.46, "magnetic_order": "none", "list_of_orders": [{"order": "parallel spins", "energy_meV_per_magnetic_atom": -3.1}, {"order": "no moments", "energy_meV_per_magnetic_atom": 0}], "formation_energy_with_spin_orbit_eV_per_atom": -0.639, "band_gap_with_spin_orbit_eV": 0.0, "states_at_fermi_level_with_spin_orbit_per_eV_per_atom": 0.57, "dimensions_of_bonding": 3, "is_polar": false, "nearest_neighbours_Å": {"Ir–O": 1.9}, "neighbours": {"Ir": "6 O at 1.90 Å [IrO₆ octahedron]", "O": "2 Ir at 1.90 Å (133° apart)"}, "shortest_distances_of_other_pairs_Å": {"Ir–Ir": 3.48}, "lowest_mixture_of_other_formulas": [{"formula": "IrO2", "space_group": "P4_2/mnm", "share_of_atoms": 0.75, "formation_energy_eV_per_atom": -0.949, "structure_is_from": "the Materials Project"}, {"formula": "O2", "space_group": "C2/m", "share_of_atoms": 0.25, "formation_energy_eV_per_atom": -0.028, "structure_is_from": "the Materials Project"}], "energy_above_that_mixture_meV_per_atom": 106}, "notes_on_the_results": {"notes": ["Through its 6 O, Ir shares corners with 6 Ir (Ir–O–Ir 133°).", "Another structure of this formula, one from OQMD in space group R-3c, lies 4 meV per atom above the crystal, which counts as a tie, and has nearly the same volume.", "This is the lowest state found from seven collinear starts. The list's distances and energies, per Ir, are from rougher runs with fewer k-points, on the structure relaxed from parallel spins. With the two compared states relaxed and with the full k-points, the lowest of them loses its moments."]}, "run_times": {"relaxation_and_ground_state": ["The learned potential PET-MAD, first guess at the structure, which DFT may not use (8 atoms): 14 s on 4 vCPUs (AMD EPYC).", "Our DFT code, r²SCAN single point, 15 runs: from 6 s (8 atoms, 252 k-points, light settings) to 34 s (8 atoms, 1,452 k-points, spin-polarised) on 4 vCPUs (AMD EPYC), summing to 4.5 min.", "Our DFT code, r²SCAN single point (16 atoms, 144 k-points, spin-polarised, light settings): 10 s on 16 vCPUs (AMD EPYC).", "Our DFT code, r²SCAN relaxation (8 atoms, 576 k-points, 6 steps): 19 s on 4 vCPUs (AMD EPYC).", "Our DFT code, r²SCAN single point with band energies (8 atoms, 9×9×9 k-mesh, bands at 210 k-points): 21 s on 4 vCPUs (AMD EPYC).", "Our DFT code, r²SCAN single point with density of states (8 atoms, 252 k-points, 2,016-point k-mesh for the density of states): 12 s on 4 vCPUs (AMD EPYC).", "Our DFT code, r²SCAN+SOC single point with density of states (8 atoms, 252 k-points, 2,016-point k-mesh for the density of states): 14 s on 16 vCPUs (AMD EPYC).", "Together these used 29 vCPU-minutes."]}}